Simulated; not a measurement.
{"layers_of": "OH", "formula": "HO", "series": "Only the coverage changes.", "face": "NiAl(110)", "about": "Part of a network of reactions for the thermal atomic layer deposition of NiAl on itself. The slab was cut from the crystal at rev-vdW-DF2's lattice (a = 2.881 Å), and is 6.2 Å thick, with its lowest 50% of atoms held and Al and Ni outermost. In rev-vdW-DF2 it had the lowest surface energy of 8 endings of 5 low-index faces that aren't polar, each in its smallest cell, at chemical potentials midway between those of the film's equilibria with its two neighbouring solids. In rev-vdW-DF2's tests of this slab with Cl, CO and an adatom, a finer k-mesh than the energies' moved an energy of adsorption by up to 0.02 eV (1.2%), a wider cell (where the site was the same) by 0.01 eV (1.1%), and more held layers by 0.04 eV (2.9%), where the percentages are of those energies' mean size.", "method": "Plane-wave PAW DFT in our DFT code. rev-vdW-DF2 made the structures and vibrations, from starts that learned potentials proposed, and r²SCAN+rVV10, optB88-vdW and RPBE are single points on those structures. optB88-vdW is close kin to rev-vdW-DF2, so their agreement shows little. RPBE has no dispersion, so it binds large fragments too weakly, to the slab and to each other. A star marks what is adsorbed. Energies are electronic, with no zero-point energy unless they say so. PET-MAD ran with D3 dispersion. The slab is Al32Ni32, with its lowest 32 atoms held, in a cell of 0.94 nm² by 22.5 Å, with a dipole correction. Its k-mesh is 2×2 shifted for structures and 3×3 for energies, which are extrapolated from a Gaussian smearing of 0.2 eV. Each energy had a search for lower electronic states. rev-vdW-DF2's also tested for a magnet, and the other methods have spin only where it found one. Each layer is the lowest that was found with every copy whole and touching the slab, and with no atom of the slab over about 1.8 Å from its site. It has to repeat with the cell, so an order that doesn't fit is missed. Copies may not come within bonding distance, of about 1.25 single bonds, except by metal, Si or B atoms, or as bare P. Nothing here tests a layer against breaking up, or against a compound of the film.", "known_errors": ["Against 9 binding energies of H, O and small molecules on Ru, Rh and Ir, derived from measurements, the mean absolute error was 0.33 eV (29% of the mean size) in rev-vdW-DF2, 0.49 (43%) in r²SCAN+rVV10, 0.33 (29%) in optB88-vdW and 0.29 (25%) in RPBE. In rev-vdW-DF2, all of them were too strong. RPBE's error is mostly that of NH₃ and two alkanes, which it binds too weakly or not at all. In rev-vdW-DF2, 7 differences between them of over 0.2 eV (0.61 on average) were 25% off, and 100% had the right sign. So rev-vdW-DF2 missed our pass mark (0.2 eV and 25%, with differences under 50% off and 85% right in sign). Trends between faces are barely tested. No measured case had a halogen, a precursor or a large ligand, or was on Mo or a compound.", "Against the 7 densest layers seen in vacuum on Ru and Rh, the mean absolute error was 0.10 of a layer (17% of the mean size) in rev-vdW-DF2, 0.14 (23%) in r²SCAN+rVV10, 0.10 (17%) in optB88-vdW and 0.08 (14%) in RPBE. Ours end where one more molecule binds by under 30 kT, partly at assumed temperatures, and Cl's and Br's were 56% and 31% too dense in rev-vdW-DF2, though slow sticking may limit the measured ones. Against 2 measured falls of binding with coverage on Ru, the mean absolute error was 0.18 eV (41% of the mean size) in rev-vdW-DF2, 0.15 (34%) in r²SCAN+rVV10, 0.18 (40%) in optB88-vdW and 0.07 (16%) in RPBE. So rev-vdW-DF2 met our pass mark (20% in the layers, and 0.2 eV and 50% in the falls). No measured case was of a large ligand, or on Mo or a compound.", "For 42 random fragments and faces, a search twice as long from another seed differed by 0.010 eV a copy on average over 216 counts (4% of their mean change with coverage), and 0.24 at worst, where no atom of the slab had moved by over 0.8 Å. Where one had, it was 0.037 eV a copy on average over 69 counts (11% of their mean change with coverage), and 0.23 at worst.", "In 54 random cases with no spin in the narrower cells, VASP's r²SCAN+rVV10 gave the changes in a copy's mean energy with coverage within 0.011 eV of this program's on average (2.4% of their mean size), and 0.05 eV at worst."], "search": "At each count the learned potential PET-MAD began 80 to 96 relaxations, of ordered and random arrangements and of changes to the lowest. Another learned potential also ranked the lowest, with short anneals. DFT relaxed up to 5 of each count, and a lower one may exist.", "reaction": "H2O(g) → OH* + 0.5 H2(g)", "how_to_read": "A further copy's energy is the mean for those added since the row before. Structures have z from the clean slab's highest atom. Distances between copies leave out H. Only the last listed copy vibrates, with everything else still, and it needn't be a typical one.", "clean_face_in_rev-vdW-DF2": {"sides_Å": [[9.98, 0.0], [-3.33, 9.41]], "repeats_of_its_smallest_cell": 8, "work_function_eV": 4.89, "highest_atoms_Å": "Al 5.82 4.70 -2.10; Al 0.83 4.70 -2.10; Al 4.16 2.35 -2.10; Al 7.48 0.00 -2.10; Al 9.15 2.35 -2.10; Al 2.49 0.00 -2.10; Al 2.49 7.06 -2.10; Al 7.48 7.06 -2.10; Ni 4.99 7.06 -2.13; Ni 0.00 7.06 -2.13; Ni 3.33 4.70 -2.13; Ni 6.65 2.35 -2.13; Ni 8.32 4.70 -2.13; Ni 1.66 2.35 -2.13; Ni 4.99 0.00 -2.13; Ni 9.98 0.00 -2.13; Al 4.16 5.88 0.00; Al -0.83 5.88 0.00; Al 2.49 3.53 0.00; Al 5.82 1.18 0.00; Al 7.48 3.53 0.00; Al 0.83 1.18 0.00; Al 0.83 8.23 0.00; Al 5.82 8.23 0.00; Ni 6.65 5.88 -0.18; Ni 1.66 5.88 -0.18; Ni 4.99 3.53 -0.18; Ni 8.32 1.18 -0.18; Ni 0.00 3.53 -0.18; Ni 3.33 1.18 -0.18; Ni 3.33 8.23 -0.18; Ni -1.66 8.23 -0.18"}, "layers": [{"copies": 1, "per_nm²": 1.1, "each_further_copy_eV": {"rev-vdW-DF2": -0.73, "r²SCAN+rVV10": -0.81, "optB88-vdW": -0.81, "RPBE": -0.25, "range": "0.56 eV, 86% of their mean size (0.08 eV without RPBE)", "signs": "agree"}, "in_rev-vdW-DF2": {"copies_by_their_bonds": {"O to 2 Al": 1}, "bonds_to_the_slab_Å": {"O–Al": "1.95"}, "mean_bader_charge_e": -0.89, "work_function_eV": 4.38, "largest_move_of_a_slab_atom_Å": 0.12, "the_last_copy's_wavenumbers_cm-1": "102 244 303 388 747 3595", "structure_Å": "O 3.01 4.93 1.29; H 2.79 5.09 2.22"}}, {"copies": 4, "per_nm²": 4.3, "each_further_copy_eV": {"rev-vdW-DF2": -0.89, "r²SCAN+rVV10": -0.96, "optB88-vdW": -0.99, "RPBE": -0.41, "range": "0.58 eV, 71% of their mean size (0.10 eV without RPBE)", "signs": "agree"}, "mean_of_all_copies_eV": {"rev-vdW-DF2": -0.85, "r²SCAN+rVV10": -0.92, "optB88-vdW": -0.94, "RPBE": -0.37}, "in_rev-vdW-DF2": {"copies_by_their_bonds": {"O to 2 Al": 2, "O to 2 Al and 1 Ni": 2}, "bonds_to_the_slab_Å": {"O–Al": "1.93 to 1.96", "O–Ni": "2.18"}, "to_the_nearest_other_copy_Å": "2.87 to 2.93", "mean_bader_charge_e": -0.9, "work_function_eV": 3.55, "largest_move_of_a_slab_atom_Å": 0.31, "the_last_copy_is_bonded": "O to 2 Al and 1 Ni", "the_last_copy's_wavenumbers_cm-1": "163 307 366 402 763 3573", "structure_Å": "O -0.07 7.14 1.57; H -0.69 7.60 2.18; O 7.08 2.03 1.28; H 7.28 1.88 2.22; O -1.56 4.60 1.57; H -0.89 4.14 2.12; O 2.11 9.09 1.28; H 2.37 8.86 2.19"}}, {"copies": 6, "per_nm²": 6.4, "each_further_copy_eV": {"rev-vdW-DF2": -0.84, "r²SCAN+rVV10": -0.95, "optB88-vdW": -0.94, "RPBE": -0.39, "range": "0.56 eV, 72% of their mean size (0.11 eV without RPBE)", "signs": "agree"}, "mean_of_all_copies_eV": {"rev-vdW-DF2": -0.84, "r²SCAN+rVV10": -0.93, "optB88-vdW": -0.94, "RPBE": -0.38}, "in_rev-vdW-DF2": {"copies_by_their_bonds": {"O to 2 Al and 1 Ni": 4, "O to 1 Al": 2}, "bonds_to_the_slab_Å": {"O–Al": "1.80 to 2.02", "O–Ni": "2.11 to 2.15"}, "to_the_nearest_other_copy_Å": "2.82 to 2.92", "mean_bader_charge_e": -0.85, "work_function_eV": 3.66, "largest_move_of_a_slab_atom_Å": 0.35, "the_last_copy_is_bonded": "O to 2 Al and 1 Ni", "the_last_copy's_wavenumbers_cm-1": "212 306 389 496 786 3505", "structure_Å": "O 6.90 3.89 1.96; H 6.54 3.06 2.36; O 5.49 1.41 2.09; H 5.73 0.68 2.68; O 2.26 1.95 1.23; H 2.72 1.73 2.07; O -2.82 9.03 1.25; H -2.62 8.86 2.20; O 5.57 6.55 1.24; H 6.02 6.04 1.95; O 3.92 4.27 1.20; H 4.44 3.96 1.98"}}, {"copies": 8, "per_nm²": 8.5, "each_further_copy_eV": {"rev-vdW-DF2": -0.92, "r²SCAN+rVV10": -0.96, "optB88-vdW": -1.05, "RPBE": -0.5, "range": "0.55 eV, 64% of their mean size (0.13 eV without RPBE)", "signs": "agree"}, "mean_of_all_copies_eV": {"rev-vdW-DF2": -0.86, "r²SCAN+rVV10": -0.94, "optB88-vdW": -0.97, "RPBE": -0.41}, "in_rev-vdW-DF2": {"copies_by_their_bonds": {"O to 1 Al": 4, "O to 2 Al and 1 Ni": 4}, "bonds_to_the_slab_Å": {"O–Al": "1.79 to 1.96", "O–Ni": "2.12"}, "to_the_nearest_other_copy_Å": "2.88", "mean_bader_charge_e": -0.83, "work_function_eV": 4.2, "largest_move_of_a_slab_atom_Å": 0.31, "the_last_copy_is_bonded": "O to 2 Al and 1 Ni", "the_last_copy's_wavenumbers_cm-1": "216 300 392 509 785 3517", "structure_Å": "O 5.48 1.42 1.98; H 5.09 0.63 2.41; O 0.49 8.48 1.98; H 0.10 7.68 2.41; O -1.17 6.13 1.98; H -1.56 5.33 2.41; O 7.14 3.77 1.98; H 6.76 2.98 2.41; O 3.96 4.23 1.21; H 4.43 3.86 1.99; O 2.30 1.87 1.21; H 2.77 1.51 1.99; O -2.69 8.93 1.21; H -2.22 8.57 1.99; O 5.62 6.58 1.21; H 6.10 6.22 1.99"}}, {"copies": 10, "per_nm²": 10.7, "mean_of_all_copies_eV": {"rev-vdW-DF2": -0.88, "r²SCAN+rVV10": -0.94, "optB88-vdW": -1.0, "RPBE": -0.4}, "in_rev-vdW-DF2": {"copies_by_their_bonds": {"O to 2 Al and 1 Ni": 7, "O to 1 Al": 3}, "bonds_to_the_slab_Å": {"O–Al": "1.83 to 2.02", "O–Ni": "2.11 to 2.18"}, "to_the_nearest_other_copy_Å": "2.61 to 2.86", "mean_bader_charge_e": -0.86, "work_function_eV": 2.64, "largest_move_of_a_slab_atom_Å": 1.15, "the_last_copy_is_bonded": "O to 2 Al and 1 Ni", "the_last_copy's_wavenumbers_cm-1": "257 366 463 816 996 3116", "structure_Å": "O 1.31 4.34 2.60; H 1.63 4.09 3.48; O 7.25 1.92 1.25; H 7.65 1.57 2.08; O 0.64 6.60 1.31; H 0.93 6.02 2.08; O 2.41 8.93 1.32; H 3.21 8.65 1.90; O -0.21 9.09 2.57; H 0.16 8.89 3.44; O -1.14 4.38 1.26; H -0.56 4.16 2.03; O -2.65 9.15 1.31; H -2.03 8.97 2.07; O 4.81 8.38 2.20; H 5.00 7.73 2.89; O 3.94 4.29 1.36; H 4.47 4.18 2.17; O 2.34 1.91 1.30; H 2.66 1.33 2.05"}}, {"copies": 12, "per_nm²": 12.8, "mean_of_all_copies_eV": {"rev-vdW-DF2": -0.94, "r²SCAN+rVV10": -1.0, "optB88-vdW": -1.07, "RPBE": -0.45}, "in_rev-vdW-DF2": {"copies_by_their_bonds": {"O to 2 Al and 1 Ni": 8, "O to 1 Al": 4}, "bonds_to_the_slab_Å": {"O–Al": "1.85 to 1.99", "O–Ni": "2.12 to 2.13"}, "to_the_nearest_other_copy_Å": "2.69", "mean_bader_charge_e": -0.86, "work_function_eV": 2.35, "largest_move_of_a_slab_atom_Å": 1.09, "the_last_copy_is_bonded": "O to 2 Al and 1 Ni", "the_last_copy's_wavenumbers_cm-1": "244 363 444 789 980 3167", "structure_Å": "O 0.61 6.60 1.32; H 0.94 6.03 2.07; O 7.26 1.89 1.32; H 7.59 1.32 2.07; O 5.60 6.60 1.32; H 5.93 6.03 2.07; O 4.68 9.04 2.56; H 5.03 8.79 3.43; O 1.35 4.34 2.56; H 1.70 4.09 3.43; O -1.03 4.29 1.32; H -0.38 4.16 2.07; O 3.96 4.29 1.32; H 4.61 4.16 2.07; O 6.34 4.34 2.56; H 6.69 4.09 3.43; O 2.30 8.99 1.32; H 2.95 8.86 2.07; O -2.69 8.99 1.32; H -2.04 8.86 2.07; O -0.31 9.04 2.56; H 0.04 8.79 3.43; O 2.27 1.89 1.32; H 2.60 1.33 2.07"}}, {"copies": 14, "per_nm²": 14.9, "mean_of_all_copies_eV": {"rev-vdW-DF2": -0.9, "r²SCAN+rVV10": -0.97, "optB88-vdW": -1.03, "RPBE": -0.4}, "in_rev-vdW-DF2": {"copies_by_their_bonds": {"O to 2 Al and 1 Ni": 8, "O to 1 Al": 6}, "bonds_to_the_slab_Å": {"O–Al": "1.83 to 2.06", "O–Ni": "2.04 to 2.15"}, "to_the_nearest_other_copy_Å": "2.56 to 2.67", "mean_bader_charge_e": -0.84, "work_function_eV": 3.27, "largest_move_of_a_slab_atom_Å": 1.04, "the_last_copy_is_bonded": "O to 2 Al and 1 Ni", "the_last_copy's_wavenumbers_cm-1": "252 339 493 834 1123 2816", "structure_Å": "O 5.06 9.10 2.53; H 4.52 8.44 3.02; O 1.73 4.39 2.54; H 1.20 3.73 3.02; O -0.28 8.89 2.54; H 0.01 8.55 3.40; O 0.12 2.02 2.49; H -0.46 1.38 2.96; O 6.37 4.18 2.54; H 6.66 3.84 3.40; O 3.44 6.72 2.50; H 2.87 6.08 2.96; O -2.51 8.96 1.27; H -1.87 8.79 2.04; O 7.21 1.71 1.32; H 7.58 1.05 2.00; O 4.15 4.26 1.27; H 4.79 4.09 2.04; O 0.55 6.41 1.32; H 0.93 5.75 2.01; O 2.49 1.88 1.29; H 2.81 1.42 2.11; O 8.93 4.06 1.29; H 9.39 3.44 1.95; O 5.82 6.58 1.28; H 6.14 6.13 2.11; O 2.28 8.76 1.29; H 2.74 8.15 1.95"}}], "denser_layers": "With 16 copies DFT's relaxations left no such layer: two copies came within bonding distance (3 starts); one of the slab's atoms left its site (1 start). So the last row is where the search ended, and a real layer may saturate before or after it.", "unevenness": "In rev-vdW-DF2 these counts lie above patches of a thinner and a denser layer: 4 (0.37 eV a cell), 6 (0.57 eV a cell), 8 (0.61 eV a cell), 10 (0.63 eV a cell). Either the copies gather into islands, or the denser layer rebuilds the face, or the cell or the search missed a lower arrangement.", "whether_the_methods_agree_on_further_copies": {"margin_eV": 0.05, "on_each_member's_sign": {"agree": 4, "disagree": 0}, "on_each_pair's_order": {"agree": 3, "disagree": 0, "too_close_to_tell": 3}}, "doubts": ["Some of these results are doubtful; see the notes after them."], "notes_on_the_results": {"doubts": ["With 10, 12, 14 in the cell, atoms of the slab move by up to 1.1 Å, which the listed structures don't show. So those energies include a lifting of atoms or a rebuilding of the face, which wasn't searched for itself. They can lie several eV a cell above the lowest, so no further copy's energy is listed between such a row and the next."]}, "run_times": ["a search for a fragment's layers with the learned potential PET-MAD (104 atoms): 1,776 s on 16 vCPUs (AMD EPYC).", "anneals by molecular dynamics, and relaxations with a learned potential, and not DFT, 8 runs (66 to 96 atoms): 61 to 136 s each on one shared H100.", "relaxations with a learned potential, and not DFT, 8 runs (66 to 96 atoms): 1 to 2 s each on one shared H100.", "rev-vdW-DF2 relaxation of a slab in our DFT code, 35 runs (64 to 96 atoms): 23 to 160 s each on 16 vCPUs (AMD EPYC).", "rev-vdW-DF2 single point on a slab in our DFT code, with a search for lower electronic states, 9 runs (64 to 92 atoms): 11 to 222 s each on 16 vCPUs (AMD EPYC).", "r²SCAN+rVV10 single point on a slab in our DFT code, with a search for lower electronic states, 8 runs (64 to 92 atoms): 67 to 85 s each on 16 vCPUs (AMD EPYC).", "optB88-vdW single point on a slab in our DFT code, with a search for lower electronic states, 8 runs (64 to 92 atoms): 18 to 28 s each on 16 vCPUs (AMD EPYC).", "RPBE single point on a slab in our DFT code, with a search for lower electronic states, 8 runs (64 to 92 atoms): 17 to 34 s each on 16 vCPUs (AMD EPYC).", "rev-vdW-DF2 force constants of an adsorbate by finite differences in our DFT code, 7 runs (66 to 92 atoms): 83 to 111 s each on 16 vCPUs (AMD EPYC)."]}